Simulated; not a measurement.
{"formula": "InAlN2", "space_group": "I-42d", "property": "point defect", "of": {"defect": "N vacancy"}, "method": {"name": "r²SCAN supercell at one k-point, searched from several starting structures in PBEsol, corrected for its size, and set against HSE06's band edges", "program": "VASP 6.6.1, with our DFT code for the band edges and the permittivity, and pydefect 0.10.1 for the correction", "known_error": "Seven anion vacancies' levels were 0.6 eV from measured ones on average; formation energies were 0.5 eV off for Schottky and Frenkel pairs, nearly all in halides, and a like calculation of neutral oxygen vacancies was 0.8 eV off."}, "notes": ["Charges from +3 to +1 were calculated, in a supercell of 80 atoms whose images lie 10.3 Å apart. There, at one mean-value k-point, away from Γ, VASP relaxed seven defect structures with PBEsol, and then, with r²SCAN, the best at each charge that the defect held. A relaxation stops, often at its first step in the second functional, once it is predicted to gain under 4 meV more in the first or 8 meV in the second, and that gain is counted. One that runs out of steps may have up to 50 meV left. The size correction (after Kumagai and Oba) uses a static permittivity of 10.1 to 10.4 by axis.", "The remaining notes are on the crystal's structure and ground state.", "The gap in r²SCAN is typically 20 to 30% too narrow, by our tests."], "caution": "Some of these results are doubtful; see the notes after them.", "structure": {"cell": {"a": 4.707, "c": 9.184}, "sites": [["In", "4a", 0, 0, 0], ["Al", "4b", 0, 0, 0.5], ["N", "8d", 0.2985, 0.25, 0.125]], "relaxed_in": "r²SCAN", "starting_structure": "a calculated one from the Alexandria database"}, "values": {"host_band_gap_eV": 2.54, "stable_charges": [3, 2, 1, 0], "further_charges_may_be_stable": true, "transition_levels": [{"charges": "+3/+2", "above_valence_band_eV": 0.41, "below_conduction_band_eV": 2.13}, {"charges": "+2/+1", "above_valence_band_eV": 0.59, "below_conduction_band_eV": 1.95}, {"charges": "+1/0", "above_valence_band_eV": 2.51, "below_conduction_band_eV": 0.03, "kind": "shallow donor"}], "formation_energy_with_fermi_level_at_valence_band_top_eV": {"+3": -0.54, "+2": -0.13, "+1": 0.46, "0": 2.97}, "formation_energy_with_fermi_level_in_mid_gap_eV": 1.73, "growth_for_these_energies": {"chemical_potentials_from_elements_at_0_K_eV": {"N": -0.2}, "in_equilibrium_with": ["the phases into which the crystal would decompose, in its place", "elemental In", "solid AlN from the Materials Project"]}, "unpaired_electrons": {"+3": 0, "+2": 1, "+1": 0}, "capture_of_a_carrier": {"charge_before": 2, "captures": "electron", "zero_phonon_line_eV": 1.95, "relaxation_energy_eV": 0.65, "mean_phonon_energy_meV": 40, "huang_rhys_factor": 16.2, "classical_barrier_to_nonradiative_capture_eV": 0.64, "emission_peak_if_radiative_eV": 1.29, "emission_width_at_300_K_eV": 0.47}}, "ground_state": {"method": "r²SCAN", "program": "our DFT code", "energy_above_hull_meV_per_atom": 35, "magnetic_order": "none"}, "notes_on_the_results": {"notes": ["Aligned by the mean electrostatic potential, HSE06's valence-band top lies 0.59 eV below r²SCAN's, and its conduction-band bottom 0.11 eV above r²SCAN's, whose gap is 1.84 eV with the supercell's settings. Unless it is said below, a deep level stays put while those edges move, so its depth changes by that edge's shift.", "The level (+1/0) is shallow: no supercell had that charge, and a hydrogen-like model with a calculated band mass of 0.21 free-electron masses binds it by roughly 0.028 eV.", "At a charge of +3, its 2 nearest Al (at first 1.90 Å away) move about 0.45 Å outwards, and its 2 nearest In (at first 2.16 Å away) move about 0.35 Å outwards. At a charge of +2, with one unpaired electron and 47% of the atoms' spin on two In and two N, its 2 nearest Al (at first 1.90 Å away) move about 0.35 Å outwards, and its 2 nearest In (at first 2.16 Å away) move about 0.05 Å outwards. At a charge of +1, its 2 nearest Al (at first 1.90 Å away) move about 0.25 Å outwards, and its 2 nearest In (at first 2.16 Å away) move about 0.1 Å inwards.", "By these energies the crystal can't form from N₂ at 1000 K and 1 bar (−1.03 eV for N), so, of the growths that its competing phases allow, the one that needs the least of that gas is taken, whether or not it is the best. These energies put the crystal 35 meV per atom above its competing phases of other formulas, so it is taken as level with them, which narrows the chemical potentials' range or fixes them.", "At a charge of +2 the defect can capture an electron from the conduction-band bottom, which frees 1.95 eV. The atoms then move, by 3.0 amu^½ Å in mass-weighted distance, and give 0.65 eV to phonons, so the emission peaks at 1.29 eV. Of that relaxation, 0.14 eV is the correction for the cell's size, mostly for the ions' polarisation beyond it. The motion and its forces are only those within the cell. By the forces that set off that motion, the phonons' mean energy is 40 meV, and so the Huang–Rhys factor is 16. That makes the band 0.38 eV wide at half its height in the cold, and 0.47 eV at 300 K. The two states' parabolas cross 0.64 eV up, which is the classical barrier to capture without light. Any error in HSE06's gap passes into these energies. Stiff modes rule the phonons' mean energy, so the Huang–Rhys factor is a lower bound. In our tests in GaN, this method's emission peaks were 0.15 to 0.9 eV too low.", "No run was made at a charge of 0, so a deeper state there isn't ruled out. No run was made at a negative charge, since the search stops where PBEsol shows no level of the defect's own for more electrons, so such a state isn't ruled out. No search was made for a distortion that traps its electron on the host's atoms, and one so light is taken to stay free.", "With the Fermi level less than 0.18 eV above the valence-band top its energy is below zero, so it would form until it had pushed the Fermi level back.", "The level (+3/+2) lies inside r²SCAN's own valence band, and would leave the gap if it moved with that edge to HSE06's. The charge +2 is stable by only 0.09 eV, which is within this method's error, so it may not be stable at all. HSE06 often makes so wide a gap too narrow, by a few tenths of an eV or, in the widest, by over 2 eV, so levels may lie further from one edge or both than is given, and one just inside the true gap may be missed. The edges' error also passes into the formation energies of charged states, and of those with a shallow or localised carrier.", "The remaining notes are on the crystal's structure and ground state.", "Another structure of this formula, one from the Materials Project in space group Pna2_1, lies 22 meV per atom below the crystal."]}, "run_times": {"this_property": ["Our DFT code, r²SCAN single point (8 atoms, 5×5×5 k-mesh): 5 s on 4 vCPUs (AMD EPYC).", "Our DFT code, HSE06 single point (8 atoms, 5×5×5 k-mesh): 16 s on 16 vCPUs (AMD EPYC).", "Our DFT code, r²SCAN single point with band energies (8 atoms, 6×6×6 k-mesh, bands at 4 k-points): 7 s on 4 vCPUs (AMD EPYC).", "Our DFT code, r²SCAN DFPT Γ-point phonons, permittivity and Born charges with their ground state (8 atoms, 128 k-points, further k-points of its own for the field's response): 21 s on 16 vCPUs (AMD EPYC).", "pydefect, finite-size charge corrections, 12 runs: 2 s each on 4 vCPUs (Intel Xeon), summing to 24 s.", "Its runs, timed or not, include those on the perfect crystal, and any on an element, but not those behind its hull of competing phases."]}}